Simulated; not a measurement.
{"formula": "KZnPO4", "space_group": "Pna2_1", "property": "elastic stiffness", "method": {"name": "r²SCAN, from the stresses under small strains with the atoms relaxed, at 0 K", "program": "dft", "known_error": "In our tests of r²SCAN on semiconductors and insulators without moments, the bulk modulus was typically 6% from the measured one (167 crystals), and the shear modulus 4%, mostly too high (57)."}, "notes": ["The remaining notes are on the crystal's structure and ground state.", "A real form can lie above another if it is made at high pressure or temperature. DFT can also misrank two forms, as r²SCAN puts rutile above anatase, and hcp Co above bcc.", "The gap in r²SCAN is typically 20 to 30% too narrow, by our tests."], "caution": "Some of these results are doubtful; see the notes after them.", "structure": {"cell": {"a": 8.513, "b": 8.991, "c": 5.305}, "sites": [["K", "4a", 0.0029, 0.236, 0], ["Zn", "4a", 0.1965, 0.5845, 0.0092], ["P", "4a", 0.2087, 0.4238, 0.506], ["O", "4a", 0.0303, 0.4214, 0.48], ["O", "4a", 0.2178, 0.9366, 0.7398], ["O", "4a", 0.235, 0.7815, 0.1404], ["O", "4a", 0.2375, 0.0592, 0.1637]], "relaxed_in": "r²SCAN", "starting_structure": "a calculated one from the Materials Project"}, "values": {"bulk_modulus_GPa": null, "shear_modulus_GPa": null, "young_modulus_GPa": null, "poisson_ratio": null, "elastically_stable": null, "elastic_constants_GPa": null, "density_g_per_cm3": 3.26}, "ground_state": {"method": "r²SCAN", "program": "dft", "energy_above_hull_meV_per_atom": 10, "magnetic_order": "none"}, "notes_on_the_results": {"notes": ["A strain of about 1% moves atoms by up to 0.81 Å, and that cell ends about 5 meV per atom below the relaxed crystal. So the crystal is unstable, or only a small barrier keeps it from a lower structure, and there are no reliable elastic constants. Atoms of the site O1, counting that element's sites in the structure's order, move furthest, one of them roughly along b, under the strain ε₃ = −1%, ε₆ = +1.5% (x along a and y in the plane of a and b).", "A linear fit to the stresses all the same gives, in GPa, C₁₁ = 59.8, C₁₂ = 22.8, C₁₃ = 28.4, C₂₂ = 83.2, C₂₃ = 36.0, C₃₃ = 93.8, C₄₄ = −8.3, C₅₅ = 19.4, C₆₆ = 17.8 (atoms relaxed under strains of about 1%, x along a and y in the plane of a and b). By those the crystal would be mechanically unstable, but such a fit can't show that it is. These numbers may be far off, and don't count as results.", "That fit includes the lower structure's stress, so its numbers aren't this crystal's.", "The remaining notes are on the crystal's structure and ground state.", "The crystal lies 10 meV per atom above another structure of this formula, one from the Materials Project in space group P6_3."]}, "run_times": {"this_property": ["r²SCAN relaxation in a fixed cell for the elastic constants, 6 runs (28 atoms, 54 k-points): from 35 s (5 steps) to 70 s (11 steps) on 16 vCPUs (AMD EPYC), summing to 5.7 min."]}}